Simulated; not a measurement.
{"formula": "YMg3Pd12", "space_group": "P4/mmm", "property": "Bader charges", "method": {"name": "r²SCAN, with Bader's analysis of the density", "program": "our DFT code", "known_error": "In our tests on over 100 crystals, our DFT code's and VASP's mean charges of an element differed by 0.01 e in the median, and by about 0.3 e at most, in perchlorates, where our DFT code's match a calculation with all the electrons."}, "notes": ["Sites are numbered by element in the order of the structure's list, and are given only where an element's atoms differ by 0.05 e or more.", "A Bader charge is not an oxidation state: in a salt it's usually smaller, and in an alloy it also counts how the atoms share the space.", "Our own script averages the atoms' charges, and gives any maximum of the density on a bond between two like atoms of a non-metal or metalloid to those atoms.", "Electrons between the atoms, as in an electride, count as an atom's unless the density has a maximum there."], "structure": {"cell": {"a": 4.006, "c": 15.666}, "sites": [["Y", "1a", 0, 0, 0], ["Mg", "1b", 0, 0, 0.5], ["Mg", "2g", 0, 0, 0.2566], ["Pd", "1c", 0.5, 0.5, 0], ["Pd", "1d", 0.5, 0.5, 0.5], ["Pd", "2h", 0.5, 0.5, 0.2565], ["Pd", "4i", 0, 0.5, 0.1342], ["Pd", "4i", 0, 0.5, 0.3785]], "relaxed_in": "r²SCAN", "starting_structure": "a calculated one from the Alexandria database"}, "values": {"mean_charges_e": {"Y": 1.74, "Mg": 1.62, "Pd": -0.55}, "charges_of_unlike_sites_e": {"Pd1": -0.59, "Pd2": -0.49, "Pd3": -0.5, "Pd4": -0.56, "Pd5": -0.57}, "mean_basin_volumes_Å3": {"Y": 13.0, "Mg": 5.4, "Pd": 18.5}}, "ground_state": {"method": "r²SCAN", "program": "our DFT code", "energy_above_hull_meV_per_atom": 15, "magnetic_order": "none"}, "run_times": {"this_property": ["Our DFT code, r²SCAN single point with Bader charges (16 atoms, 864 k-points): 22 s on 16 vCPUs (AMD EPYC)."]}}